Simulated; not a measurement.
{"what": "The passage of one Ru atom through monolayer 1H-MoS₂ with Nb in place of one Mo.", "series": ["Metals through monolayer 1H-MoS₂ with Nb in place of one Mo (the metal changes)", "Ru through openings in monolayer 1H-MoS₂ (the opening changes)"], "method": "Plane-wave PAW DFT in our DFT code, with a smooth cutoff about 450 eV, Gaussian smearing of 0.01 eV, a dipole correction and a search for lower electronic states at each minimum and top. Structures, and every value that names no other method, are from r²SCAN+rVV10 on Γ alone, at its own lattice constant. The values of HSE06+rVV10, rev-vdW-DF2, RPBE are single points at those structures, and not their own minima or saddles. HSE06's rVV10 has our DFT code's own fitted damping. RPBE has no dispersion. Each value under energies includes the change that r²SCAN+rVV10 gave on a Γ-centred 3×3 k-mesh. The periodic cell is neutral, with one guest, and the sheet free-standing, with no substrate, metal film or field. Energies are static, with no zero-point or thermal terms, and with collinear spin and no spin–orbit coupling.", "search": "The learned potential PET-MAD-S 1.6 proposed the structures: it dropped the atom on up to ten spots of each face (or of one, where they're alike) and put it at 16 random places in the sheet, all within 2.4 Å of the defect's middle, and relaxed 14 ways through, of which 3 had their minima relaxed in DFT. The minima and tops given here were then relaxed in r²SCAN+rVV10, with every atom free and the cell fixed, the tops by a climbing elastic band. The atom was also dropped into the widest channel in r²SCAN+rVV10 itself. The path is the lowest over all those hops, which may be joined through copies by symmetry. Hops that looked far lower than the highest weren't climbed. No path was tried on which the atom stays behind in place of one of the sheet's, so a lower route may exist.", "lab_check": "The barriers are unchecked, as we found no measured one for a metal's passage through a known opening. Against related measurements, mostly on supported sheets or bulk crystals, r²SCAN+rVV10 missed two of our marks. Taking a top under the free atom's energy plus 0.3 eV as passable, it gave 4 of 5 reported outcomes (3 of them inferred with DFT's help), but not the only one that was blocked, Au at bilayer silica. For K on graphene it gave a binding 46% (0.46 eV) stronger, and a height just over 7% lower, than those on graphite, against marks of 25% and 7%. It met our marks on 6 bond lengths in graphene's holes (1.2% off on average; 4 are EXAFS fits of N-doped carbon powders) and on adatoms' sites and magnetism (5 of 6 right, but not Co's site).", "known_errors": "The search can miss a lower path or minimum. A second one, with other random starts and twice the effort, moved 5 of 58 random cases' barriers by over 0.1 eV: one down by 0.4 eV (53%), and four up by 8 to 14%. Another learned potential led DFT to a barrier over 0.1 eV lower in 2 of 27 (by 4 to 5%), and to such a deeper minimum in 1 of 28 (by 7% of its binding). Cells about twice as large moved 10 barriers by 0.05 eV on average (1.5% of their mean, but 45% of the smallest), and their binding energies by up to 7%, though the cases that depend most on the k-mesh weren't among them. In 4 cases VASP, on the same structures, differed by up to 0.02 eV in the barrier (at most 8%) and up to 0.13 eV in the binding energy (29% of that one).", "definitions": "A minimum counts if the guest has pulled none of the sheet's atoms from its place and lies within 3.2 Å of the defect's axis, or else only where no other was found. A landing is the lowest such one that an atom dropped from that side relaxed into, which can lie within the sheet, or at which the proposed paths stopped at over 2.1 Å from the middle on that side, if the way from there has the same top. A barrier is the path's top over that landing, so it leaves out the energy to get away again afterwards. The binding energy is the free atom's and the empty sheet's, less that of the deepest minimum that counts, which needn't lie on the path. A height is over the sheet's middle plane, as that lies about the atom. The solid metal is hcp Ru.", "empty_sheet": {"cell": "Mo26S54Nb1", "unstrained_lattice_constant_A": 3.172, "faces_are_alike": true, "widest_straight_channel_radius_to_the_nuclei_A": 1.82, "cell_moment_muB": {"r²SCAN+rVV10": 1.0, "HSE06+rVV10": 1.0, "rev-vdW-DF2": 1.0, "RPBE": 1.0}, "highest_filled_and_lowest_empty_level_from_the_upper_vacuum_eV": {"r²SCAN+rVV10": [-6.12, -5.98], "HSE06+rVV10": [-6.37, -6.03]}, "about": "This is the lowest form that was found from starts near the plain cut. One whose atoms have hopped to other sites could be lower.", "largest_move_as_the_opening_relaxed_A": 0.05}, "free_atom_moment_muB": {"r²SCAN+rVV10": 4.0, "HSE06+rVV10": 4.0, "rev-vdW-DF2": 4.0, "RPBE": 4.0}, "outcome": "In r²SCAN+rVV10 the cell's moment is 3 μB at the upper landing and 1 at the top, so the barrier assumes that the spin changes freely on the way.", "energies": {"barrier_from_above_eV": {"r²SCAN+rVV10": 3.36, "HSE06+rVV10": 3.3, "rev-vdW-DF2": 2.99, "RPBE": 3.49}, "binding_energy_eV": {"r²SCAN+rVV10": 3.9, "HSE06+rVV10": 3.84, "rev-vdW-DF2": 4.11, "RPBE": 3.24}, "top_over_the_free_atom_eV": {"r²SCAN+rVV10": -0.54, "HSE06+rVV10": -0.54, "rev-vdW-DF2": -1.12, "RPBE": 0.25}, "deepest_minimum_over_the_solid_metal_eV": {"r²SCAN+rVV10": 2.77}, "top_over_the_solid_metal_eV": {"r²SCAN+rVV10": 6.13}, "deepest_minimum_over_an_adatom_on_the_perfect_sheet_eV": {"r²SCAN+rVV10": -1.05, "HSE06+rVV10": -1.35, "rev-vdW-DF2": -0.91, "RPBE": -0.98}, "top_over_an_adatom_on_the_perfect_sheet_eV": {"r²SCAN+rVV10": 2.31, "HSE06+rVV10": 1.95, "rev-vdW-DF2": 2.08, "RPBE": 2.51}}, "agreement": {"barrier_from_above": "The 4 functionals span 0.50 eV (15% of r²SCAN+rVV10's value), and agree on the sign.", "binding_energy": "The 4 functionals span 0.87 eV (22% of r²SCAN+rVV10's value), and agree on the sign.", "top_over_the_free_atom": "The 4 functionals span 1.37 eV (254% of r²SCAN+rVV10's value), and differ in sign."}, "rates": {"about": "log₁₀ of the passages a second of an atom at the upper landing, by Arrhenius's law with an assumed, and not calculated, attempt frequency of 10¹³ per second. It leaves out getting away on the far side, and the atom's leaving by easier ways.", "at_100_C": {"r²SCAN+rVV10": -32.4, "HSE06+rVV10": -31.6, "rev-vdW-DF2": -27.4, "RPBE": -34.1, "spread_in_decades": 6.8}, "at_400_C": {"r²SCAN+rVV10": -12.2, "HSE06+rVV10": -11.7, "rev-vdW-DF2": -9.4, "RPBE": -13.1, "spread_in_decades": 3.7}}, "landing_from_above": {"height_A": 2.9, "nearest_neighbours_A": {"S": [2.31, 2.31, 2.31], "Nb": [2.92]}, "guest_hirshfeld_moment_muB": 2.08, "guest_bader_charge_e": 0.53, "largest_move_of_a_sheet_atom_A": 0.03, "cell_moment_muB": {"r²SCAN+rVV10": 3.0, "HSE06+rVV10": 3.0, "rev-vdW-DF2": 3.0, "RPBE": 3.0}, "highest_filled_and_lowest_empty_level_from_the_upper_vacuum_eV": {"r²SCAN+rVV10": [-5.61, -4.56], "HSE06+rVV10": [-5.97, -4.16]}}, "top_of_the_path": {"height_A": 0.29, "nearest_neighbours_A": {"S": [2.25, 2.25, 2.44], "Mo": [2.28, 2.69, 2.94], "Nb": [2.92]}, "guest_hirshfeld_moment_muB": 0.29, "guest_bader_charge_e": 0.26, "sheet_bonds_opened": ["Mo–Nb from 3.20 to 4.61 Å", "Mo–S from 2.40 to 4.31 Å", "Mo–S from 2.40 to 3.76 Å"], "sheet_bonds_made": ["Mo–S from 3.96 to 2.53 Å", "Mo–S from 3.96 to 2.51 Å"], "largest_move_of_a_sheet_atom_A": 1.53, "cell_moment_muB": {"r²SCAN+rVV10": 1.0, "HSE06+rVV10": 1.0, "rev-vdW-DF2": 1.0, "RPBE": 1.0}, "highest_filled_and_lowest_empty_level_from_the_upper_vacuum_eV": {"r²SCAN+rVV10": [-5.24, -4.89], "HSE06+rVV10": [-5.56, -4.75]}, "energy_of_bending_the_sheet_alone_eV": 6.49}, "path": {"about": "From above to below, in r²SCAN+rVV10, without the finer mesh. Energies count from the landing from above, and the images' include the smearing's entropy.", "steps": [{"minimum_eV": 0.0, "height_A": 2.9, "nearest_neighbours_A": {"S": [2.31, 2.31, 2.31], "Nb": [2.92]}}, {"hop": "not climbed, as it looked far lower than the highest"}, {"minimum_eV": 0.86, "height_A": 2.51, "nearest_neighbours_A": {"S": [2.22, 2.23, 2.24], "Mo": [3.08, 3.11], "Nb": [3.1]}}, {"hop": "not climbed, as it looked far lower than the highest"}, {"minimum_eV": 0.15, "height_A": 2.9, "nearest_neighbours_A": {"S": [2.29, 2.31, 2.31], "Mo": [2.91]}}, {"hop": "climbed", "top_eV": 3.3, "images_height_A": [2.9, 2.2, 1.61, 1.69, 1.32, 0.71, 0.58, 0.29, -0.0], "images_eV": [0.15, 1.56, 1.48, 1.37, 1.85, 2.23, 3.05, 3.3, 2.74], "images_cell_moment_muB": [3.0, 3.0, 1.0, 1.0, 1.0, 1.0, 1.0, 1.0, 1.0], "its_dips_relaxed": [{"minimum_eV": 1.28, "height_A": 1.56, "nearest_neighbours_A": {"S": [2.21, 2.22, 2.23], "Mo": [2.21]}}]}, {"minimum_eV": 2.74, "height_A": -0.0, "nearest_neighbours_A": {"Mo": [2.23, 2.59, 2.61], "S": [2.27, 2.27, 2.46, 2.46], "Nb": [3.22]}}, {"hop": "a copy of another by symmetry", "top_eV": 3.3, "images_height_A": [0.0, -0.29, -0.58, -0.71, -1.32, -1.69, -1.61, -2.2, -2.9], "images_eV": [2.74, 3.3, 3.05, 2.23, 1.85, 1.37, 1.48, 1.56, 0.15], "images_cell_moment_muB": [1.0, 1.0, 1.0, 1.0, 1.0, 1.0, 1.0, 3.0, 3.0], "its_dips_relaxed": [{"minimum_eV": 1.28, "height_A": -1.56, "nearest_neighbours_A": {"S": [2.21, 2.22, 2.23], "Mo": [2.21]}}]}, {"minimum_eV": 0.15, "height_A": -2.9, "nearest_neighbours_A": {"S": [2.29, 2.31, 2.31], "Mo": [2.91]}}, {"hop": "not climbed, as it looked far lower than the highest"}, {"minimum_eV": 0.86, "height_A": -2.51, "nearest_neighbours_A": {"S": [2.22, 2.23, 2.24], "Mo": [3.08, 3.11], "Nb": [3.1]}}, {"hop": "not climbed, as it looked far lower than the highest"}, {"minimum_eV": 0.0, "height_A": -2.9, "nearest_neighbours_A": {"S": [2.31, 2.31, 2.31], "Nb": [2.92]}}], "crosses_this_far_from_the_axis_A": 3.2, "higher_paths_tops_eV": [3.88, 4.17]}, "structures": {"about": "Cartesian positions in Å, from r²SCAN+rVV10, of the guest and of 24 of the sheet's atoms about its way.", "cell": [[14.276, 8.242, 0.0], [-14.276, 8.242, 0.0], [0.0, 0.0, 17.0]], "empty": ["Mo 3.20 -0.01 0.00", "S -3.17 1.83 1.55", "S -3.17 1.83 -1.55", "Nb 0.00 0.00 0.00", "S 1.63 -0.94 1.56", "S 1.63 -0.94 -1.56", "Mo -1.59 2.78 0.00", "S 0.00 1.88 1.56", "S 0.00 1.88 -1.56", "Mo 1.59 2.78 0.00", "Mo 0.00 -5.49 0.00", "Mo -1.61 -2.77 0.00", "S 0.00 -3.66 1.55", "S 0.00 -3.66 -1.55", "Mo 1.61 -2.77 0.00", "S 3.19 -3.68 1.55", "Mo -4.78 -2.76 0.00", "S -3.19 -3.68 1.55", "S -3.19 -3.68 -1.55", "S -4.78 -0.92 1.55", "S -4.78 -0.92 -1.55", "Mo -3.20 -0.01 0.00", "S -1.63 -0.94 1.56", "S -1.63 -0.94 -1.56"], "landing_from_above": ["Ru 0.00 0.00 2.89", "Mo 3.20 0.01 0.01", "S -3.18 1.84 1.56", "S -3.18 1.83 -1.55", "Nb 0.00 0.00 -0.03", "S 1.65 -0.95 1.58", "S 1.63 -0.94 -1.57", "Mo -1.61 2.77 0.01", "S 0.00 1.91 1.58", "S 0.00 1.88 -1.57", "Mo 1.61 2.77 0.01", "Mo 0.00 -5.50 0.00", "Mo -1.60 -2.78 0.01", "S 0.00 -3.67 1.56", "S 0.00 -3.67 -1.55", "Mo 1.60 -2.78 0.01", "S 3.19 -3.69 1.56", "Mo -4.77 -2.75 0.00", "S -3.19 -3.68 1.56", "S -3.18 -3.68 -1.56", "S -4.79 -0.92 1.56", "S -4.78 -0.92 -1.56", "Mo -3.20 0.01 0.01", "S -1.65 -0.95 1.58", "S -1.63 -0.94 -1.57"], "top_of_the_path": ["Ru -1.96 -2.12 0.33", "Mo 3.13 0.00 0.01", "S -3.22 2.06 1.66", "S -3.20 1.96 -1.50", "Nb -0.06 0.09 0.11", "S 1.60 -0.99 1.58", "S 1.53 -0.93 -1.54", "Mo -1.62 2.87 0.05", "S 0.00 1.99 1.63", "S -0.04 1.92 -1.51", "Mo 1.58 2.81 0.03", "Mo 0.47 -5.71 -0.09", "Mo -1.49 -4.29 -0.19", "S 0.13 -3.76 1.47", "S 0.27 -3.89 -1.73", "Mo 1.66 -2.79 -0.06", "S 3.23 -3.70 1.51", "Mo -4.83 -2.70 0.04", "S -3.33 -3.73 1.57", "S -3.32 -3.66 -1.60", "S -4.82 -0.85 1.64", "S -4.76 -0.82 -1.47", "Mo -3.25 0.24 0.14", "S -1.68 -0.51 1.88", "S -1.70 -0.74 -1.43"]}, "run_times": ["relaxation with r²SCAN+rVV10 in our DFT code (3 atoms): 6 s on 8 vCPUs (AMD EPYC).", "starting structures, relaxed by the learned potential PET-MAD-S 1.6 (81 atoms): 45 s on 4 vCPUs (AMD EPYC).", "r²SCAN+rVV10 relaxations in our DFT code, with searches for lower electronic states, 19 runs (81 to 82 atoms): 160 to 434 s each on 16 vCPUs (AMD EPYC).", "a search for resting places and paths, by the learned potential PET-MAD-S 1.6 (82 atoms): 1,350 s on 8 vCPUs (Intel Xeon).", "r²SCAN+rVV10 climbing elastic band in our DFT code, with a search for lower electronic states at its top, 5 runs (82 atoms): 1,055 to 2,208 s each on 16 vCPUs (AMD EPYC).", "single points in our DFT code, with searches for lower electronic states, by r²SCAN+rVV10, rev-vdW-DF2, RPBE, 4 runs (1 to 82 atoms): 30 to 621 s each on 16 vCPUs (AMD EPYC).", "HSE06+rVV10 single point in our DFT code, started from r²SCAN+rVV10's, with searches for lower electronic states, 4 runs (1 to 82 atoms): 26 to 78 s each on one H200.", "single points in our DFT code, with searches for lower electronic states, by r²SCAN+rVV10 (81 atoms): 244 s on 16 vCPUs (AMD EPYC).", "r²SCAN+rVV10 relaxation of the solid metal in our DFT code (2 atoms): 10 s on 8 vCPUs (AMD EPYC)."]}